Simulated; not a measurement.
{"formula": "Ca3In11", "space_group": "Immm", "property": "Bader charges", "method": {"name": "r²SCAN, with Bader's analysis of the density", "program": "our DFT code", "known_error": "In our tests on over 100 crystals, our DFT code's and VASP's mean charges of an element differed by 0.01 e in the median, and by about 0.3 e at most, in perchlorates, where our DFT code's match a calculation with all the electrons."}, "notes": ["Sites are numbered by element in the order of the structure's list, and are given only where an element's atoms differ by 0.05 e or more.", "A Bader charge is not an oxidation state: in a salt it's usually smaller, and in an alloy it also counts how the atoms share the space.", "Our own script averages the atoms' charges, and gives any maximum of the density on a bond between two like atoms of a non-metal or metalloid to those atoms.", "Electrons between the atoms, as in an electride, count as an atom's unless the density has a maximum there."], "structure": {"cell": {"a": 4.77, "b": 11.469, "c": 13.849}, "sites": [["Ca", "2a", 0, 0, 0], ["Ca", "4i", 0, 0, 0.3091], ["In", "2d", 0.5, 0, 0.5], ["In", "4h", 0, 0.1897, 0.5], ["In", "8l", 0, 0.2787, 0.149], ["In", "8l", 0, 0.3766, 0.3469]], "relaxed_in": "r²SCAN", "starting_structure": "a calculated one from the Alexandria database"}, "values": {"mean_charges_e": {"Ca": 1.38, "In": -0.38}, "charges_of_unlike_sites_e": {"In1": -0.27, "In2": -0.26, "In3": -0.29, "In4": -0.55}, "mean_basin_volumes_Å3": {"Ca": 16.6, "In": 29.9}}, "ground_state": {"method": "r²SCAN", "program": "our DFT code", "energy_above_hull_meV_per_atom": 41, "magnetic_order": "none"}, "run_times": {"this_property": ["Our DFT code, r²SCAN single point with Bader charges (14 atoms, 288 k-points): 11 s on 16 vCPUs (AMD EPYC)."]}}